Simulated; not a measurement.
{"formula": "CaNb2O6", "space_group": "Pbcn", "property": "relaxed structure and ground state", "method": {"name": "PBEsol", "program": "dft", "in_general": "The crystal is relaxed with density functional theory in a plane-wave PAW code, using PBEsol, a GGA functional, with spin. DFT starts from a learned potential's guess (PET-MAD or PET-OMat) where that lies near the starting structure, and from the starting structure too where the guess goes far. A few collinear magnetic orders are tried wherever a moment survives, and the relaxation keeps the starting symmetry unless such an order lowers it. All this is at 0 K, for perfectly ordered crystals, without zero-point energy, spin–orbit coupling, a Hubbard U or long-range dispersion forces."}, "values": {"volume_Å3_per_atom": 12.43, "density_g_per_cm3": 4.78, "formation_energy_eV_per_atom": -2.929, "band_gap_eV": 3.77, "least_direct_gap_eV": 3.86, "magnetic_order": "none"}, "structure": {"cell": {"a": 14.952, "b": 5.763, "c": 5.192}, "sites": [["Ca", "4c", 0, 0.2209, 0.25], ["Nb", "8d", 0.1652, 0.3146, 0.7008], ["O", "8d", 0.088, 0.0983, 0.5947], ["O", "8d", 0.0996, 0.4294, 0.9939], ["O", "8d", 0.2427, 0.361, 0.3764]], "relaxed_in": "PBEsol", "starting_structure": "a measured one from the Crystallography Open Database", "before_relaxation": {"space_group": "Pbcn", "cell": {"a": 14.926, "b": 5.752, "c": 5.204}, "sites": [["Ca", "4c", 0, 0.2244, 0.25], ["Nb", "8d", 0.1653, 0.3166, 0.7013], ["O", "8d", 0.0893, 0.0997, 0.596], ["O", "8d", 0.1003, 0.428, 0.9944], ["O", "8d", 0.2424, 0.3649, 0.3734]]}}, "measured": ["Measured at an unlisted temperature: a = 14.926 Å, b = 5.752 Å and c = 5.204 Å (Cummings and Simonsen, American Mineralogist 55, 90, 1970; COD 9000191). The relaxed volume is 0.1% larger. In the measured cell, the relaxed fractional coordinates put every atom within 0.03 Å of its measured place."], "notes_on_the_results": {"notes": ["Relaxed CaNb₂O₆: space group Pbcn, 36 atoms in the primitive cell, 12.43 Å³ per atom, 4.78 g/cm³", "Neighbours: Ca has 8 O (4 at 2.33, 2 at 2.40 and 2 at 2.81 Å). Nb has 6 O (5 at 1.79 to 2.07 and 1 at 2.38 Å) [NbO₆ octahedron, uneven bonds, angles 71 to 104°]. O1 has 1 Nb at 1.79 Å and 2 Ca at 2.33 and 2.40 Å. O2 has 2 Nb at 1.93 and 2.07 Å (114° apart) and 2 Ca at 2.33 and 2.81 Å. O3 has 3 Nb (1 at 1.94, 1 at 2.06 and 1 at 2.38 Å, the nearest two 136° apart). The shortest Nb–Nb distance is 3.36 Å, Ca–Nb 3.45 Å and Ca–Ca 3.64 Å.", "Formation energy: −2.929 eV per atom, from fcc Ca (space group Fm-3m), bcc Nb (space group Im-3m) and O₂ molecules.", "Magnetism: no moments survive from a start with parallel spins.", "Band gap (PBEsol): 3.77 eV, indirect, from a point near k = (0, 0, 0.33) to Γ. The least direct gap is 3.86 eV, at Γ. Here k is in the reciprocal axes of the conventional cell."]}, "run_times": {"this_calculation": ["PBEsol single point (36 atoms, 24 k-points, spin-polarised): 68 s on 4 vCPUs (AMD EPYC).", "PBEsol single point (36 atoms, 100 k-points): 6 s on 16 vCPUs (AMD EPYC).", "PBEsol relaxation (36 atoms, 24 k-points, 7 steps): 21 s on 16 vCPUs (AMD EPYC).", "PBEsol single point with band energies (36 atoms, 24 k-points, bands at 48 k-points): 10 s on 16 vCPUs (AMD EPYC).", "PBEsol single point with band energies (36 atoms, 24 k-points, bands at 11 k-points): 33 s on 4 vCPUs (AMD EPYC).", "Together these used 17 vCPU-minutes."]}}